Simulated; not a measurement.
{"formula": "Pd2OCl2", "space_group": "I4_1/amd", "property": "Bader charges", "method": {"name": "r²SCAN, with Bader's analysis of the density", "program": "our DFT code", "known_error": "In our tests on over 100 crystals, our DFT code's and VASP's mean charges of an element differed by 0.01 e in the median, and by about 0.3 e at most, in perchlorates, where our DFT code's match a calculation with all the electrons."}, "notes": ["A Bader charge is not an oxidation state: in a salt it's usually smaller, and in an alloy it also counts how the atoms share the space.", "Our own script averages the atoms' charges, and gives any maximum of the density on a bond between two like atoms of a non-metal or metalloid to those atoms."], "caution": "The crystal's structure or ground state is in some doubt; see the notes after the results.", "structure": {"origin_choice": 2, "cell": {"a": 6.368, "c": 9.879}, "sites": [["Pd", "8c", 0, 0, 0], ["O", "4a", 0, 0.75, 0.125], ["Cl", "8e", 0, 0.25, 0.1735]], "relaxed_in": "r²SCAN", "starting_structure": "a calculated one from the Materials Project"}, "values": {"mean_charges_e": {"Pd": 0.84, "O": -0.87, "Cl": -0.4}, "mean_basin_volumes_Å3": {"Pd": 18.1, "O": 9.4, "Cl": 27.3}}, "ground_state": {"method": "r²SCAN", "program": "our DFT code", "energy_above_hull_meV_per_atom": 26, "magnetic_order": "none"}, "notes_on_the_results": {"notes": ["The remaining notes are on the crystal's structure and ground state.", "In our tests on compounds of Rh, Ir, Pd, Pt or Au with oxygen or a halogen, so narrow a gap in r²SCAN was typically 45 to 65% narrower than HSE06's, which may itself be too wide."]}, "run_times": {"this_property": ["Our DFT code, r²SCAN single point with Bader charges (10 atoms, 200 k-points): 14 s on 4 vCPUs (AMD EPYC)."]}}